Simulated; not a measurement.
{"formula": "Ni2TiIn", "space_group": "Fm-3m", "property": "surface energy and work function", "of": {"face": "(1 0 0)", "terminations": ["TiIn, with 2 Ni at 1.52 Å beneath it as cut", "2 Ni, with TiIn at 1.52 Å beneath it as cut"]}, "method": {"name": "r²SCAN on a slab", "program": "dft", "known_error": "In our r²SCAN tests, work functions were 0.2 eV too low on average and up to 0.7 (37 faces of 16 crystals), and five elements' mean surface energies within 21% of measurement; compounds' are untested."}, "notes": ["The slab has no spin, so any moment that Ni would take up at the face is left out.", "The surface stress is rough: in our test on one face of a metal, it went from 0.8 to 1.9 N/m with the mesh and the thickness.", "The cut breaks 21.7 Ni–In (2.63 Å), 21.7 Ni–Ti (2.63 Å), 10.9 Ni–Ni (3.03 Å) and 10.9 Ti–In (3.03 Å) bonds per nm², for the two new faces together.", "The slab's two sides differ, so its energy and stress are their means, and any pair of numbers is in the order of the terminations.", "The slab is bare and stoichiometric. A learned potential (PET-OMat) chose its cut and starting positions, from which r²SCAN relaxed it, with its middle held. A reconstruction may have been missed, and no other thickness was tried."], "caution": "The crystal's structure or ground state is in some doubt; see the notes after the results.", "structure": {"cell": {"a": 6.067}, "sites": [["Ni", "8c", 0.25, 0.25, 0.25], ["Ti", "4a", 0, 0, 0], ["In", "4b", 0.5, 0.5, 0.5]], "relaxed_in": "r²SCAN", "starting_structure": "a calculated one from the Materials Project", "slab": {"atoms": 20, "thickness_A": 15.2, "surface_cell": {"a": 4.29, "b": 4.29, "gamma": 90.0}}}, "values": {"mean_surface_energy_J_per_m2": 2.17, "work_function_eV": [4.19, 4.51], "mean_tensile_surface_stress_averaged_over_directions_N_per_m": 2.8, "outer_atoms_move_out_from_slab_middle_A": [{"Ti": -0.12, "In": 0.14}, {"Ni": -0.12}]}, "ground_state": {"method": "r²SCAN", "program": "dft", "energy_above_hull_meV_per_atom": 22, "magnetic_order": "none"}, "notes_on_the_results": {"notes": ["Another cut of this face gives 2.18 J/m².", "The remaining notes are on the crystal's structure and ground state.", "Learned potentials relaxed some other structures of this formula and put them higher, and DFT didn't calculate them, so one may still be lower."]}, "run_times": {"this_property": ["The learned potential PET-OMat, first guess at the structure, which DFT may not use (4 atoms): 9 s on 4 vCPUs (Intel Xeon).", "The learned potential PET-OMat, screening and relaxations of candidate slabs, 3 runs (at most 112 atoms): from 23 s (1 face) to 74 s (8 faces) on 16 vCPUs (Intel Xeon), summing to 2.1 min.", "r²SCAN relaxation in a fixed cell, 6 runs (cell with vacuum): from 17 s (16 atoms, 81 k-points, 4 steps) to 80 s (40 atoms, 36 k-points, 5 steps) on 16 vCPUs (AMD EPYC), summing to 4.4 min.", "r²SCAN single point, 6 runs: from 28 s (20 atoms, 169 k-points, cell with vacuum) to 93 s (32 atoms, 104 k-points, cell with vacuum) on 16 vCPUs (AMD EPYC), summing to 5.2 min.", "r²SCAN single point, 5 runs: from 40 s (4 atoms, 3,211 k-points) to 76 s (4 atoms, 3,627 k-points) on 4 vCPUs (AMD EPYC), summing to 4.8 min.", "Together these used 3.5 vCPU-hours.", "These runs were for 6 cuts of its faces together."]}}